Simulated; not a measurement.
{"formula": "Mg2CrRh5B2", "space_group": "P4/mbm", "property": "magnetic ground state among collinear orders", "method": {"name": "r²SCAN", "program": "dft", "known_error": "On metals of V to Ni other than oxides and halides in our tests, it told rightly whether a magnet has a net moment or is an antiferromagnet in 82 of 96, made strong magnets' net moments 14% too large on average, and gave moments to 13 of 22 that have no magnetic order. Its competing phases and elements may have used one too. Put on one zero, their energies agreed within 0.13 meV per atom in nine of ten, but about one magnetic run in fifty ended in another state."}, "notes": ["The moments are spins alone, and a site's is that within a sphere whose radius is about 0.4 of its atom's shortest bond.", "r²SCAN can give a metal moments that are too large, or that the real one lacks, and can choose the wrong order."], "caution": "Some of these results are doubtful; see the notes after them.", "structure": {"cell": {"a": 9.399, "c": 2.897}, "sites": [["Mg", "4g", 0.1769, 0.6769, 0], ["Cr", "2a", 0, 0, 0], ["Rh", "2c", 0, 0.5, 0.5], ["Rh", "8j", 0.0711, 0.2176, 0.5], ["B", "4g", 0.3756, 0.8756, 0]], "relaxed_in": "r²SCAN", "starting_structure": "a calculated one from the Materials Cloud three-dimensional crystals database, as copied in the data set Massive Atomic Diversity"}, "values": {"magnetic_order": "antiferromagnetic", "kind_of_order_is_decided_in_this_method": true, "net_moment_μB_per_formula_unit": 0.0, "site_moments_μB": {"Cr": [2.85, -2.85]}, "list_of_orders": [{"order": "the ground state's order (spins opposed in all of the Cr–Cr pairs at 2.90 Å and none at 6.64 Å)", "energy_meV_per_magnetic_atom": -130}, {"order": "spins opposed in all of the Cr–Cr pairs at 2.90 Å and half at 6.64 Å", "energy_meV_per_magnetic_atom": -106}, {"order": "spins opposed in all of the Cr–Cr pairs at 2.90 Å and all at 6.64 Å", "energy_meV_per_magnetic_atom": -96}, {"order": "spins opposed in half of the Cr–Cr pairs at 2.90 Å and none at 6.64 Å", "energy_meV_per_magnetic_atom": -70}, {"order": "parallel spins", "energy_meV_per_magnetic_atom": 0}]}, "ground_state": {"method": "r²SCAN", "program": "dft", "energy_above_hull_meV_per_atom": 0}, "notes_on_the_results": {"notes": ["By their coarse meshes of k-points, the list's energies can be several meV off.", "Spins are opposed in all of the Cr–Cr pairs at 2.90 Å. The spins form alternating (001) layers, 2.9 Å apart.", "This is the lowest state found from nine collinear starts. The list's distances and energies, per Cr, are from rougher runs with fewer k-points, on the structure relaxed from parallel spins. With the two compared states relaxed and with the full k-points, this state lies 131 meV per Cr below parallel spins. The list leaves out further states, from −69 up."]}}